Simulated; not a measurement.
{"formula": "Ga3HfBr7", "space_group": "Cm", "property": "band gap", "method": {"name": "HSE06, without phonons or spin–orbit coupling, but for the values that name the coupling", "program": "dft", "known_error": "In our tests on 31 oxides and halides of Zn, Cd, Ga, In, Ge, Sn or Sb, HSE06's gap was nearly always narrower than the measured one, by 0.55 eV on average."}, "notes": ["HSE06's band edges were sought on its k-mesh, at points where the ground state's bands lie at or near their edges, and where its own levels pointed to a narrower gap. So a place that symmetry doesn't fix is usually taken from those bands, and is only rough.", "The change that spin–orbit coupling makes to the gap is from HSE06 made self-consistent with it.", "Coordinates of k are in the reciprocal axes of the conventional cell."], "caution": "The crystal's structure or ground state is in some doubt; see the notes after the results.", "values": {"band_gap_eV": 3.09, "gap_type": "indirect", "valence_top_at": "Γ", "conduction_bottom_at": "near k = (0.44, 0.54, −0.33)", "least_direct_gap_eV": 3.2, "least_direct_gap_at": "zone-boundary point k = (0.5, 0.5, 0)", "band_gap_with_spin_orbit_eV": 3.03, "least_direct_gap_with_spin_orbit_eV": 3.16}, "structure": {"cell": {"a": 10.205, "b": 10.286, "c": 6.972, "beta": 111.79}, "sites": [["Ga", "2a", 0, 0, 0], ["Ga", "4b", 0.0554, 0.2447, 0.4654], ["Hf", "2a", 0.5667, 0, -0.0362], ["Br", "2a", 0.0675, 0, 0.677], ["Br", "2a", 0.4194, 0, 0.1925], ["Br", "2a", 0.7089, 0, 0.7093], ["Br", "4b", 0.2357, 0.3192, 0.1737], ["Br", "4b", 0.4036, 0.1809, 0.7294]], "relaxed_in": "r²SCAN+rVV10", "starting_structure": "a calculated one from the Alexandria database"}, "ground_state": {"method": "r²SCAN+rVV10", "program": "dft", "energy_above_hull_meV_per_atom": 80, "band_gap_eV": 2.53, "band_gap_with_spin_orbit_eV": 2.46, "magnetic_order": "none"}, "notes_on_the_results": {"notes": ["The remaining notes are on the crystal's structure and ground state.", "The crystal's relaxation moved far from the starting structure.", "The crystal's strongest bonds, judged by their lengths, formed layers before its relaxation, and now form a three-dimensional network."]}, "run_times": {"this_property": ["HSE06 single point with band energies, 2 runs (11 atoms): 51 s (36 k-points, bands at 7 k-points) and 54 s (12 k-points, bands at 2 k-points) on 16 vCPUs (Intel Xeon).", "HSE06+SOC single point with band energies (11 atoms, 12 k-points, bands at 2 k-points): 3.0 min on 16 vCPUs (Intel Xeon).", "Together these used 76 vCPU-minutes."]}}